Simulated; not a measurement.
{"formula": "Ca2Rh4AlSi3", "space_group": "P-4m2", "property": "optical response and colour of a metal", "method": {"name": "r²SCAN", "program": "dft", "known_error": "In our tests on 21 metals, its reflectance near 633 nm missed the measured one by 4 percentage points in the median, but by 19 to 28 in copper, TiN and AuAl₂, and in an earlier test by 38 in VN."}, "notes": ["The spectrum is that of independent particles, without local fields or spin–orbit coupling. The free electrons' damping isn't calculated, but taken as 0.1 eV. The transitions between bands are smeared by 0.1 eV, and their lifetimes, which would smooth peaks and dips, are left out.", "A reflectance is a flat surface's at normal incidence, and the colour is that of its mirror reflection in daylight. They and ε are means over polarisations. The film is free-standing and has that mean ε, and the sunlight is AM1.5G. The sphere is far smaller than the wavelength, and a value for a range is a mean over photon energy.", "The lowest plasmon is taken as the first energy at which ε₁ rises through zero with an ε₂ under 2, or under 5 if that zero is sharp. The strongest peak of energy loss can lie far higher. Over 8 eV ε₁ often grazes zero, so the plasmon can be many eV wide, and another zero could have counted. Its energy hasn't been tested against measurement."], "structure": {"cell": {"a": 4.099, "c": 10.008}, "sites": [["Ca", "2g", 0, 0.5, 0.2473], ["Rh", "1a", 0, 0, 0], ["Rh", "1b", 0.5, 0.5, 0], ["Rh", "2g", 0, 0.5, 0.6355], ["Al", "1c", 0.5, 0.5, 0.5], ["Si", "1d", 0, 0, 0.5], ["Si", "2g", 0, 0.5, 0.8773]], "relaxed_in": "r²SCAN", "starting_structure": "a calculated one from the Alexandria database"}, "values": {"unscreened_plasma_energy_of_free_electrons_eV": 4.18, "least_unscreened_plasma_energy_over_polarisations_eV": 3.45, "polarisation_of_plasmon_and_onset": "across c", "lowest_plasmon_eV": 17.18, "interband_onset_eV": null, "reflectance_percent": {"450 nm": 50, "550 nm": 56, "633 nm": 63, "650 nm": 64}, "permittivity_at_633_nm": {"ε1": -7.3, "ε2": 14}, "interband_ε2": {"0.5 eV": 88, "0.75 eV": 55, "1 eV": 38, "1.25 eV": 33, "1.5 eV": 20, "2 eV": 13, "3 eV": 9.9, "5 eV": 5.1}, "plasmonic_quality_−ε1/ε2_at_633_nm": 0.51, "colour_CIELAB": {"L*": 80, "a*": 4, "b*": 6, "C*": 8}, "sunlight_absorbed_by_an_opaque_piece_percent": 37, "daylight_through_a_10_nm_film_percent": 33, "width_of_hyperbolic_range_eV": 0.0, "absorption_of_a_small_sphere_in_water_um2_per_um3": {"400 to 700 nm": 22, "700 to 1350 nm": 5.3}, "mean_interband_ε2_from_800_to_2500_nm": 44}, "ground_state": {"method": "r²SCAN", "program": "dft", "energy_above_hull_meV_per_atom": 53, "magnetic_order": "none"}, "notes_on_the_results": {"notes": ["The free electrons' plasma energy is 4.18 eV (4.5 across c and 3.5 along c). The plasmon is given for light polarised across c, where the crystal conducts best. That polarisation's ε₁ first rises through zero at 4.67 eV, but with an ε₂ of 4.6 that is too damped to count as a plasmon. With such a loss a zero counts only if its width is under a fifth of its energy, and this one's width is 3.14 eV. The lowest zero that is sharp, or has little loss, is the plasmon at 17.18 eV.", "Up to 8 eV, the mean ε₂ of the transitions between bands has a local peak of 93 at 0.4 eV. For light polarised across c, the ε₂ of the transitions between bands is already over 1 at 0.3 eV, the lowest energy that is looked at, so no onset is given. A clear window, in which it stays under 1 just above the plasmon, is looked for only where the plasmon lies under 5 eV.", "At 633 nm, by axis, ε is −3.6 + 17i across c and −15 + 8.7i along c. Depending on the polarisation, it reflects 56% across c and 78% along c, a contrast of 23 points by the unrounded values.", "The absorption of a small sphere of it in water has no strong, clear peak between 0.5 and 5 eV, but rises to 62 μm² per μm³ by 5 eV. The sphere's plasmon needs ε₁ near −3.5 and a small ε₂.", "From 4.18 eV to 4.66 eV, ε₁ is negative for one polarisation and positive for another, and that is the widest of several such stretches. But to count as hyperbolic it has to be larger in size than ε₂ in both, and no such range is 0.05 eV wide. Within that stretch it comes nearest at 4.33 eV, where ε is −0.86 + 5.3i across c and 0.85 + 5.1i along c."]}, "run_times": {"this_property": ["r²SCAN single point with independent-particle optics (10 atoms, 384 k-points, 192-point k-mesh for the optics, 137 bands, k·p interpolation between the k-points): 87 s on 4 vCPUs (AMD EPYC)."]}}